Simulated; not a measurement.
{"formula": "AcH2F", "space_group": "P6_3/mmc", "property": "relaxed structure and formation energy", "method": {"name": "r²SCAN", "program": "dft", "known_error": "On compounds other than oxides and halides in our tests, it missed measured formation enthalpies by 0.06 eV per atom and volumes by 1.6% on average."}, "notes": ["A learned potential took the relaxation's first steps, and DFT finished it. No distortion of lower symmetry was looked for, except any that an order of spins or orbitals brings, so the crystal may be unstable against one.", "The values with spin–orbit coupling rest on a further run, with no atom moved. All the others leave it out.", "The hull is built from a list of measured and predicted phases of these elements, in the same method. Most of those were relaxed by a learned potential and then loosely by DFT, which in a few left the potential's cell as it was.", "The formation energy leaves out zero-point energy, which matters with so much hydrogen.", "The formation energy is relative to fcc Ac, H₂ molecules and F₂ molecules.", "Our list of phases has no other structure of this formula, so none was compared.", "Actinium has no stable isotope, so this crystal is radioactive.", "The gap in r²SCAN is typically 20 to 30% too narrow, by our tests."], "structure": {"cell": {"a": 4.279, "c": 7.492}, "sites": [["Ac", "2c", "1/3", "2/3", 0.25], ["H", "4f", "1/3", "2/3", 0.5894], ["F", "2b", 0, 0, 0.25]], "relaxed_in": "r²SCAN", "before_relaxation": {"source": "a calculated one from the Alexandria database", "space_group": "P6_3/mmc", "cell": {"a": 4.287, "c": 7.475}, "sites": [["Ac", "2c", "1/3", "2/3", 0.25], ["H", "4f", "1/3", "2/3", 0.59], ["F", "2b", 0, 0, 0.25]]}}, "values": {"formation_energy_eV_per_atom": -1.941, "energy_above_hull_meV_per_atom": 35, "cohesive_energy_eV_per_atom": 4.21, "band_gap_eV": 2.83, "gap_is_direct": false, "least_direct_gap_eV": 3.38, "density_g_per_cm3": 6.93, "volume_Å3_per_atom": 14.85, "magnetic_order": "none", "formation_energy_with_spin_orbit_eV_per_atom": -1.937, "band_gap_with_spin_orbit_eV": 2.83, "least_direct_gap_with_spin_orbit_eV": 3.37, "dimensions_of_bonding": 3, "is_polar": false, "nearest_neighbours_Å": {"H–H": 2.41, "Ac–F": 2.47}, "neighbours": {"Ac": "3 F at 2.47 Å and 8 H (2 at 2.54 and 6 at 2.75 Å)", "H": "1 H at 2.41 Å and 4 Ac (1 at 2.54 and 3 at 2.75 Å)", "F": "3 Ac at 2.47 Å"}, "lowest_mixture_of_other_formulas": [{"formula": "AcH3", "space_group": "Fm-3m", "share_of_atoms": 0.667, "formation_energy_eV_per_atom": -0.675, "structure_is_from": "the Materials Project"}, {"formula": "AcF3", "space_group": "P6_3cm", "share_of_atoms": 0.333, "formation_energy_eV_per_atom": -4.577, "structure_is_by_analogy": true}], "energy_above_that_mixture_meV_per_atom": 35}, "notes_on_the_results": {"notes": ["Through its 8 H and 3 F, Ac shares faces with 6 Ac, and edges with 6 Ac.", "No moments survive from a start with parallel spins.", "The band gap is indirect, from Γ to K. The least direct gap lies at Γ."]}, "run_times": {"relaxation_and_ground_state": ["The learned potential PET-MAD, first guess at the structure, which DFT may not use (8 atoms): 12 s on 4 vCPUs (AMD EPYC).", "r²SCAN single point, 3 runs (8 atoms): from 5 s (75 k-points) to 14 s (81 k-points, spin-polarised) on 4 vCPUs (Intel Xeon), summing to 27 s.", "r²SCAN relaxation (8 atoms, 81 k-points, 4 steps): 19 s on 4 vCPUs (Intel Xeon).", "r²SCAN single point with band energies, 3 runs (8 atoms, 81 k-points): from 5 s (bands at 8 k-points) to 10 s (bands at 65 k-points) on 4 vCPUs (Intel Xeon), summing to 21 s.", "r²SCAN+SOC single point with band energies (8 atoms, 75 k-points, bands at 11 k-points): 31 s on 4 vCPUs (Intel Xeon).", "Together these used 7.3 vCPU-minutes."]}}